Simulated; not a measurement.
{"formula": "Pt2InGa3", "space_group": "Pmc2_1", "property": "Bader charges", "method": {"name": "r²SCAN, with Bader's analysis of the density", "program": "our DFT code", "known_error": "In our tests on over 100 crystals, our DFT code's and VASP's mean charges of an element differed by 0.01 e in the median, and by about 0.3 e at most, in perchlorates, where our DFT code's match a calculation with all the electrons."}, "notes": ["Sites are numbered by element in the order of the structure's list, and are given only where an element's atoms differ by 0.05 e or more.", "A Bader charge is not an oxidation state: in a salt it's usually smaller, and in an alloy it also counts how the atoms share the space.", "Our own script averages the atoms' charges, and gives any maximum of the density on a bond between two like atoms of a non-metal or metalloid to those atoms.", "Electrons between the atoms, as in an electride, count as an atom's unless the density has a maximum there.", "The values leave out spin–orbit coupling."], "structure": {"cell": {"a": 3.76, "b": 8.239, "c": 6.582}, "sites": [["Pt", "2a", 0, 0.0994, 0], ["Pt", "2b", 0.5, 0.39, 0.4797], ["In", "2a", 0, 0.4031, 0.7915], ["Ga", "2a", 0, 0.1913, 0.3804], ["Ga", "2b", 0.5, 0.09, 0.6837], ["Ga", "2b", 0.5, 0.3016, 0.1016]], "relaxed_in": "r²SCAN", "starting_structure": "a calculated one from the Alexandria database"}, "values": {"mean_charges_e": {"Pt": -1.27, "In": 0.77, "Ga": 0.59}, "charges_of_unlike_sites_e": {"Pt1": -1.24, "Pt2": -1.29, "Ga1": 0.62, "Ga2": 0.59, "Ga3": 0.55}, "mean_basin_volumes_Å3": {"Pt": 22.2, "In": 16.6, "Ga": 13.6}}, "ground_state": {"method": "r²SCAN", "program": "our DFT code", "energy_above_hull_meV_per_atom": 103, "magnetic_order": "none"}, "run_times": {"this_property": ["Our DFT code, r²SCAN single point with Bader charges (12 atoms, 440 k-points): 31 s on 16 vCPUs (Intel Xeon)."]}}